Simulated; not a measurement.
{"series": "on α-cristobalite SiO₂(101) with 4.9 single silanols per nm²: first TaCl₅ binds at O–H and loses Cl as HCl; and in this step HY replaces the grafted group's Cl with Y, releasing HCl", "what_changes": "the molecule HY", "about": "These values are gathered from the members' own records, and the series may have further members that aren't given here. A pair of members is compared in the methods that have both. The methods disagree on it if two put it in opposite orders, each by more than any stated margin, and it's otherwise too close to tell if one is within that margin. Signs are counted likewise. A percentage is null where the mean size is within the margin. Agreement between methods doesn't show that they're right.", "quantities": [{"quantity": "the barrier from the lowest earlier minimum on the surface to the saddle, in eV", "methods_and_checks": ["Plane-wave PAW DFT on slabs in the DFT code, with no zero-point terms. A learned potential proposed the structures, r²SCAN+rVV10 converged them, and any other method is a single point on those. This sort of step missed our check against measurements. Against 4 measured apparent activation energies, of silanes with silica's OH and of water with Al–CH₃, with zero-point terms added, r²SCAN+rVV10 was off by 0.27 eV on average (31% of their mean size), and too low in 2. On the same structures the error was 0.26 eV (30%) in HSE06-D3(BJ), 0.28 eV (33%) in rev-vdW-DF2, 0.48 eV (56%) in RPBE. Of 5 differences over 0.3 eV between those cases, r²SCAN+rVV10 had the right sign in 3, and was off by 0.45 eV (55%) on average. One reference was measured in supercritical CO₂, and one is our slope through two measured rates. No barrier of a metal precursor, or on a nitride, was checked. As a rough test of energies, one molecule's ligand exchanges in r²SCAN+rVV10 released this share of a whole cycle's measured heat, which includes the film's condensation: 72% for Al₂O₃. RPBE has no dispersion term, so can put a state that dispersion binds, as it does a large adsorbed molecule, far too high. The methods' agreement is therefore also counted without it."], "members": [{"member": "H₂O", "note": "Its own record lists a doubt.", "r²SCAN+rVV10": 1.04, "HSE06-D3(BJ)": 1.01, "rev-vdW-DF2": 0.91, "RPBE": 0.76, "ωB97M-V": 1.08}, {"member": "NH₃", "r²SCAN+rVV10": 1.54, "HSE06-D3(BJ)": 1.57, "rev-vdW-DF2": 1.48, "RPBE": 1.51, "ωB97M-V": 1.64}], "agreement": {"margin": 0.03, "all methods but RPBE": {"on_each_member's_sign": {"agree": 2, "disagree": 0}, "on_each_pair's_order": {"agree": 1, "disagree": 0}}, "all methods": {"on_each_member's_sign": {"agree": 2, "disagree": 0}, "on_each_pair's_order": {"agree": 1, "disagree": 0}}, "HSE06-D3(BJ) against r²SCAN+rVV10": {"on_each_member's_sign": {"agree": 2, "disagree": 0}, "on_each_pair's_order": {"agree": 1, "disagree": 0}, "mean_difference": 0.0, "mean_absolute_difference_as_percent_of_the_mean_size": 2.3, "mean_absolute_difference_in_changes_between_members_as_percent_of_their_mean_size": 12.0}, "rev-vdW-DF2 against r²SCAN+rVV10": {"on_each_member's_sign": {"agree": 2, "disagree": 0}, "on_each_pair's_order": {"agree": 1, "disagree": 0}, "mean_difference": -0.095, "mean_absolute_difference_as_percent_of_the_mean_size": 7.4, "mean_absolute_difference_in_changes_between_members_as_percent_of_their_mean_size": 14.0}, "ωB97M-V against r²SCAN+rVV10": {"on_each_member's_sign": {"agree": 2, "disagree": 0}, "on_each_pair's_order": {"agree": 1, "disagree": 0}, "mean_difference": 0.07, "mean_absolute_difference_as_percent_of_the_mean_size": 5.4, "mean_absolute_difference_in_changes_between_members_as_percent_of_their_mean_size": 12.0}, "RPBE against r²SCAN+rVV10": {"on_each_member's_sign": {"agree": 2, "disagree": 0}, "on_each_pair's_order": {"agree": 1, "disagree": 0}, "mean_difference": -0.155, "mean_absolute_difference_as_percent_of_the_mean_size": 12.0, "mean_absolute_difference_in_changes_between_members_as_percent_of_their_mean_size": 50.0}}}, {"quantity": "the largest rise on the whole way from the reactants to the products, any desorption included, in eV", "methods_and_checks": ["Plane-wave PAW DFT on slabs in the DFT code, with no zero-point terms. A learned potential proposed the structures, r²SCAN+rVV10 converged them, and any other method is a single point on those. This sort of step missed our check against measurements. Against 4 measured apparent activation energies, of silanes with silica's OH and of water with Al–CH₃, with zero-point terms added, r²SCAN+rVV10 was off by 0.27 eV on average (31% of their mean size), and too low in 2. On the same structures the error was 0.26 eV (30%) in HSE06-D3(BJ), 0.28 eV (33%) in rev-vdW-DF2, 0.48 eV (56%) in RPBE. Of 5 differences over 0.3 eV between those cases, r²SCAN+rVV10 had the right sign in 3, and was off by 0.45 eV (55%) on average. One reference was measured in supercritical CO₂, and one is our slope through two measured rates. No barrier of a metal precursor, or on a nitride, was checked. As a rough test of energies, one molecule's ligand exchanges in r²SCAN+rVV10 released this share of a whole cycle's measured heat, which includes the film's condensation: 72% for Al₂O₃. RPBE has no dispersion term, so can put a state that dispersion binds, as it does a large adsorbed molecule, far too high. The methods' agreement is therefore also counted without it."], "members": [{"member": "H₂O", "note": "Its own record lists a doubt.", "r²SCAN+rVV10": 1.31, "HSE06-D3(BJ)": 1.26, "rev-vdW-DF2": 1.14, "RPBE": 0.76, "ωB97M-V": 1.26}, {"member": "NH₃", "r²SCAN+rVV10": 1.98, "HSE06-D3(BJ)": 1.93, "rev-vdW-DF2": 1.81, "RPBE": 1.51, "ωB97M-V": 1.9}], "agreement": {"margin": 0.03, "all methods but RPBE": {"on_each_member's_sign": {"agree": 2, "disagree": 0}, "on_each_pair's_order": {"agree": 1, "disagree": 0}}, "all methods": {"on_each_member's_sign": {"agree": 2, "disagree": 0}, "on_each_pair's_order": {"agree": 1, "disagree": 0}}, "HSE06-D3(BJ) against r²SCAN+rVV10": {"on_each_member's_sign": {"agree": 2, "disagree": 0}, "on_each_pair's_order": {"agree": 1, "disagree": 0}, "mean_difference": -0.05, "mean_absolute_difference_as_percent_of_the_mean_size": 3.0, "mean_absolute_difference_in_changes_between_members_as_percent_of_their_mean_size": 0.0}, "rev-vdW-DF2 against r²SCAN+rVV10": {"on_each_member's_sign": {"agree": 2, "disagree": 0}, "on_each_pair's_order": {"agree": 1, "disagree": 0}, "mean_difference": -0.17, "mean_absolute_difference_as_percent_of_the_mean_size": 10.3, "mean_absolute_difference_in_changes_between_members_as_percent_of_their_mean_size": 0.0}, "ωB97M-V against r²SCAN+rVV10": {"on_each_member's_sign": {"agree": 2, "disagree": 0}, "on_each_pair's_order": {"agree": 1, "disagree": 0}, "mean_difference": -0.065, "mean_absolute_difference_as_percent_of_the_mean_size": 4.0, "mean_absolute_difference_in_changes_between_members_as_percent_of_their_mean_size": 4.5}, "RPBE against r²SCAN+rVV10": {"on_each_member's_sign": {"agree": 2, "disagree": 0}, "on_each_pair's_order": {"agree": 1, "disagree": 0}, "mean_difference": -0.51, "mean_absolute_difference_as_percent_of_the_mean_size": 31.0, "mean_absolute_difference_in_changes_between_members_as_percent_of_their_mean_size": 11.9}}}, {"quantity": "the saddle's energy from the gas, in eV", "methods_and_checks": ["Plane-wave PAW DFT on slabs in the DFT code, with no zero-point terms. A learned potential proposed the structures, r²SCAN+rVV10 converged them, and any other method is a single point on those. This sort of step missed our check against measurements. Against 4 measured apparent activation energies, of silanes with silica's OH and of water with Al–CH₃, with zero-point terms added, r²SCAN+rVV10 was off by 0.27 eV on average (31% of their mean size), and too low in 2. On the same structures the error was 0.26 eV (30%) in HSE06-D3(BJ), 0.28 eV (33%) in rev-vdW-DF2, 0.48 eV (56%) in RPBE. Of 5 differences over 0.3 eV between those cases, r²SCAN+rVV10 had the right sign in 3, and was off by 0.45 eV (55%) on average. One reference was measured in supercritical CO₂, and one is our slope through two measured rates. No barrier of a metal precursor, or on a nitride, was checked. As a rough test of energies, one molecule's ligand exchanges in r²SCAN+rVV10 released this share of a whole cycle's measured heat, which includes the film's condensation: 72% for Al₂O₃. RPBE has no dispersion term, so can put a state that dispersion binds, as it does a large adsorbed molecule, far too high. The methods' agreement is therefore also counted without it."], "members": [{"member": "H₂O", "note": "Its own record lists a doubt.", "r²SCAN+rVV10": -0.2, "HSE06-D3(BJ)": -0.22, "rev-vdW-DF2": -0.22, "RPBE": -0.16, "ωB97M-V": -0.09}, {"member": "NH₃", "r²SCAN+rVV10": 0.05, "HSE06-D3(BJ)": 0.03, "rev-vdW-DF2": 0.08, "RPBE": 0.34, "ωB97M-V": 0.16}], "agreement": {"margin": 0.03, "all methods but RPBE": {"on_each_member's_sign": {"agree": 1, "disagree": 0, "too_close_to_tell": 1}, "on_each_pair's_order": {"agree": 1, "disagree": 0}}, "all methods": {"on_each_member's_sign": {"agree": 1, "disagree": 0, "too_close_to_tell": 1}, "on_each_pair's_order": {"agree": 1, "disagree": 0}}, "HSE06-D3(BJ) against r²SCAN+rVV10": {"on_each_member's_sign": {"agree": 1, "disagree": 0, "too_close_to_tell": 1}, "on_each_pair's_order": {"agree": 1, "disagree": 0}, "mean_difference": -0.02, "mean_absolute_difference_as_percent_of_the_mean_size": 16.0, "mean_absolute_difference_in_changes_between_members_as_percent_of_their_mean_size": 0.0}, "rev-vdW-DF2 against r²SCAN+rVV10": {"on_each_member's_sign": {"agree": 2, "disagree": 0}, "on_each_pair's_order": {"agree": 1, "disagree": 0}, "mean_difference": 0.005, "mean_absolute_difference_as_percent_of_the_mean_size": 20.0, "mean_absolute_difference_in_changes_between_members_as_percent_of_their_mean_size": 20.0}, "ωB97M-V against r²SCAN+rVV10": {"on_each_member's_sign": {"agree": 2, "disagree": 0}, "on_each_pair's_order": {"agree": 1, "disagree": 0}, "mean_difference": 0.11, "mean_absolute_difference_as_percent_of_the_mean_size": 88.0, "mean_absolute_difference_in_changes_between_members_as_percent_of_their_mean_size": 0.0}, "RPBE against r²SCAN+rVV10": {"on_each_member's_sign": {"agree": 2, "disagree": 0}, "on_each_pair's_order": {"agree": 1, "disagree": 0}, "mean_difference": 0.165, "mean_absolute_difference_as_percent_of_the_mean_size": 132.0, "mean_absolute_difference_in_changes_between_members_as_percent_of_their_mean_size": 100.0}}}, {"quantity": "the adsorption energy, in eV", "methods_and_checks": ["Plane-wave PAW DFT on slabs in the DFT code, with no zero-point terms. A learned potential proposed the structures, r²SCAN+rVV10 converged them, and any other method is a single point on those. This sort of step missed our check against measurements. Against 4 measured apparent activation energies, of silanes with silica's OH and of water with Al–CH₃, with zero-point terms added, r²SCAN+rVV10 was off by 0.27 eV on average (31% of their mean size), and too low in 2. On the same structures the error was 0.26 eV (30%) in HSE06-D3(BJ), 0.28 eV (33%) in rev-vdW-DF2, 0.48 eV (56%) in RPBE. Of 5 differences over 0.3 eV between those cases, r²SCAN+rVV10 had the right sign in 3, and was off by 0.45 eV (55%) on average. One reference was measured in supercritical CO₂, and one is our slope through two measured rates. No barrier of a metal precursor, or on a nitride, was checked. As a rough test of energies, one molecule's ligand exchanges in r²SCAN+rVV10 released this share of a whole cycle's measured heat, which includes the film's condensation: 72% for Al₂O₃. RPBE has no dispersion term, so can put a state that dispersion binds, as it does a large adsorbed molecule, far too high. The methods' agreement is therefore also counted without it."], "members": [{"member": "H₂O", "note": "Its own record lists a doubt. In its adsorbed state a bond of the surface's own has already changed.", "r²SCAN+rVV10": -1.23, "HSE06-D3(BJ)": -1.23, "rev-vdW-DF2": -1.13, "RPBE": -0.92, "ωB97M-V": -1.17}, {"member": "NH₃", "note": "In its adsorbed state a bond of the surface's own has already changed.", "r²SCAN+rVV10": -1.49, "HSE06-D3(BJ)": -1.54, "rev-vdW-DF2": -1.4, "RPBE": -1.17, "ωB97M-V": -1.48}], "agreement": {"margin": 0.03, "all methods but RPBE": {"on_each_member's_sign": {"agree": 2, "disagree": 0}, "on_each_pair's_order": {"agree": 1, "disagree": 0}}, "all methods": {"on_each_member's_sign": {"agree": 2, "disagree": 0}, "on_each_pair's_order": {"agree": 1, "disagree": 0}}, "HSE06-D3(BJ) against r²SCAN+rVV10": {"on_each_member's_sign": {"agree": 2, "disagree": 0}, "on_each_pair's_order": {"agree": 1, "disagree": 0}, "mean_difference": -0.025, "mean_absolute_difference_as_percent_of_the_mean_size": 1.8, "mean_absolute_difference_in_changes_between_members_as_percent_of_their_mean_size": 19.2}, "rev-vdW-DF2 against r²SCAN+rVV10": {"on_each_member's_sign": {"agree": 2, "disagree": 0}, "on_each_pair's_order": {"agree": 1, "disagree": 0}, "mean_difference": 0.095, "mean_absolute_difference_as_percent_of_the_mean_size": 7.0, "mean_absolute_difference_in_changes_between_members_as_percent_of_their_mean_size": 3.8}, "ωB97M-V against r²SCAN+rVV10": {"on_each_member's_sign": {"agree": 2, "disagree": 0}, "on_each_pair's_order": {"agree": 1, "disagree": 0}, "mean_difference": 0.035, "mean_absolute_difference_as_percent_of_the_mean_size": 2.6, "mean_absolute_difference_in_changes_between_members_as_percent_of_their_mean_size": 19.2}, "RPBE against r²SCAN+rVV10": {"on_each_member's_sign": {"agree": 2, "disagree": 0}, "on_each_pair's_order": {"agree": 1, "disagree": 0}, "mean_difference": 0.315, "mean_absolute_difference_as_percent_of_the_mean_size": 23.2, "mean_absolute_difference_in_changes_between_members_as_percent_of_their_mean_size": 3.8}}}, {"quantity": "the reaction energy, in eV", "methods_and_checks": ["Plane-wave PAW DFT on slabs in the DFT code, with no zero-point terms. A learned potential proposed the structures, r²SCAN+rVV10 converged them, and any other method is a single point on those. This sort of step missed our check against measurements. Against 4 measured apparent activation energies, of silanes with silica's OH and of water with Al–CH₃, with zero-point terms added, r²SCAN+rVV10 was off by 0.27 eV on average (31% of their mean size), and too low in 2. On the same structures the error was 0.26 eV (30%) in HSE06-D3(BJ), 0.28 eV (33%) in rev-vdW-DF2, 0.48 eV (56%) in RPBE. Of 5 differences over 0.3 eV between those cases, r²SCAN+rVV10 had the right sign in 3, and was off by 0.45 eV (55%) on average. One reference was measured in supercritical CO₂, and one is our slope through two measured rates. No barrier of a metal precursor, or on a nitride, was checked. As a rough test of energies, one molecule's ligand exchanges in r²SCAN+rVV10 released this share of a whole cycle's measured heat, which includes the film's condensation: 72% for Al₂O₃. RPBE has no dispersion term, so can put a state that dispersion binds, as it does a large adsorbed molecule, far too high. The methods' agreement is therefore also counted without it."], "members": [{"member": "H₂O", "note": "Its own record lists a doubt.", "r²SCAN+rVV10": -0.27, "HSE06-D3(BJ)": -0.22, "rev-vdW-DF2": -0.26, "RPBE": -0.31, "ωB97M-V": -0.28}, {"member": "NH₃", "note": "In RPBE another of its products lies lower.", "r²SCAN+rVV10": 0.37, "HSE06-D3(BJ)": 0.37, "rev-vdW-DF2": 0.36, "RPBE": 0.38, "ωB97M-V": 0.29}], "agreement": {"margin": 0.03, "all methods but RPBE": {"on_each_member's_sign": {"agree": 2, "disagree": 0}, "on_each_pair's_order": {"agree": 1, "disagree": 0}}, "all methods": {"on_each_member's_sign": {"agree": 2, "disagree": 0}, "on_each_pair's_order": {"agree": 1, "disagree": 0}}, "HSE06-D3(BJ) against r²SCAN+rVV10": {"on_each_member's_sign": {"agree": 2, "disagree": 0}, "on_each_pair's_order": {"agree": 1, "disagree": 0}, "mean_difference": 0.025, "mean_absolute_difference_as_percent_of_the_mean_size": 7.8, "mean_absolute_difference_in_changes_between_members_as_percent_of_their_mean_size": 7.8}, "rev-vdW-DF2 against r²SCAN+rVV10": {"on_each_member's_sign": {"agree": 2, "disagree": 0}, "on_each_pair's_order": {"agree": 1, "disagree": 0}, "mean_difference": 0.0, "mean_absolute_difference_as_percent_of_the_mean_size": 3.1, "mean_absolute_difference_in_changes_between_members_as_percent_of_their_mean_size": 3.1}, "ωB97M-V against r²SCAN+rVV10": {"on_each_member's_sign": {"agree": 2, "disagree": 0}, "on_each_pair's_order": {"agree": 1, "disagree": 0}, "mean_difference": -0.045, "mean_absolute_difference_as_percent_of_the_mean_size": 14.1, "mean_absolute_difference_in_changes_between_members_as_percent_of_their_mean_size": 10.9}, "RPBE against r²SCAN+rVV10": {"on_each_member's_sign": {"agree": 2, "disagree": 0}, "on_each_pair's_order": {"agree": 1, "disagree": 0}, "mean_difference": -0.015, "mean_absolute_difference_as_percent_of_the_mean_size": 7.8, "mean_absolute_difference_in_changes_between_members_as_percent_of_their_mean_size": 7.8}}}]}